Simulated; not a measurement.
{"formula": "Sr2(CN2)Cl2", "space_group": "C2/m", "property": "point defect", "of": {"defect": "O on N's site"}, "method": {"name": "HSE06 supercell at one k-point, with the atoms held where r²SCAN left them after a search in PBEsol, and corrected for its size", "program": "VASP 6.6.1, with our DFT code for the band gap and the permittivities, and pydefect 0.10.1 for the correction"}, "notes": ["Charges from +1 to −3 were calculated, in a supercell of 56 atoms whose images lie 11.2 Å apart. There, at one mean-value k-point, away from Γ, VASP relaxed 18 defect structures with PBEsol, and then, with r²SCAN, the best at each charge that the defect held. A relaxation stops, often at its first step in the second functional, once it is predicted to gain under 4 meV more in the first or 8 meV in the second, and that gain is counted. One that runs out of steps may have up to 50 meV left. The size correction (after Kumagai and Oba) uses a static permittivity of 6.3 to 7.9 by axis.", "Only the nearest neighbours are listed, so longer bonds may be left out.", "The remaining notes are on the crystal's structure and ground state.", "The gap in r²SCAN is typically 20 to 30% too narrow, by our tests."], "caution": "Some of these results are doubtful; see the notes after them.", "structure": {"cell": {"a": 9.655, "b": 4.267, "c": 7.275, "beta": 97.98}, "sites": [["Sr", "4i", 0.3179, 0, 0.2284], ["C", "2a", 0, 0, 0], ["N", "4i", 0.1151, 0, 0.946], ["Cl", "4i", 0.37, 0, 0.6488]], "relaxed_in": "r²SCAN", "starting_structure": "a measured one from the Crystallography Open Database"}, "values": {"host_band_gap_eV": 5.46, "stable_charges": [1, -1], "further_charges_may_be_stable": true, "transition_levels": [{"charges": "+1/-1", "above_valence_band_eV": 3.77, "below_conduction_band_eV": 1.69}]}, "ground_state": {"method": "r²SCAN", "program": "our DFT code", "energy_above_hull_meV_per_atom": 0, "magnetic_order": "none"}, "notes_on_the_results": {"notes": ["VASP then ran HSE06 on four of the defect's structures and on the perfect cell, with the atoms held. Those are the states that were stable in r²SCAN or might become so, and the hybrid hasn't tested any other charge. The valence-band top is the perfect cell's highest level, moved by r²SCAN's step from its k-point to the true top, and the gap of 5.5 eV is HSE06's by our DFT code.", "As the Fermi level rises through the gap, the defect's charge goes from +1 to −1. (+1/−1) lies 3.77 eV above the valence-band top and 1.69 eV below the conduction-band bottom. It takes more than one electron at once, but there the charge 0 lies 0.05 eV higher, so near that a negative U isn't shown.", "Counting from the valence-band top, the study from r²SCAN's energies, in the same gap, has (+1/0) at 3.69 eV; (0/−1) at 3.69 eV; (−1/−2) at 5.36 eV. Not all of that study's levels are settled.", "At a charge of +1, it has 1 C at 1.22 Å, where N had 1 C at 1.23 Å. At a charge of −1, it has 1 C at 1.41 Å, where N had 1 C at 1.23 Å.", "HSE06 often makes so wide a gap too narrow, by a few tenths of an eV or, in the widest, by over 2 eV, so levels may lie further from one edge or both than is given, and one just inside the true gap may be missed."], "on_the_method": {"known_error": "Twenty donors' levels were 0.13 eV from measured ones on average, but the eight deeper than 0.1 eV were 0.3 off and the worst 1.2."}}, "run_times": {"this_property": ["Our DFT code, r²SCAN single point (7 atoms, 72 k-points): 5 s on 4 vCPUs (AMD EPYC).", "Our DFT code, HSE06 single point with band energies (7 atoms, 36 k-points, bands at 3 k-points): 30 s on 16 vCPUs (Intel Xeon).", "Our DFT code, r²SCAN single point with band energies (7 atoms, 162 k-points, bands at 4 k-points): 5 s on 4 vCPUs (AMD EPYC).", "Our DFT code, r²SCAN DFPT Γ-point phonons, permittivity and Born charges with their ground state (7 atoms, 72 k-points, further k-points of its own for the field's response): 8 s on 16 vCPUs (AMD EPYC).", "pydefect, finite-size charge corrections, 23 runs: 1 to 3 s each on 4 vCPUs, summing to 51 s.", "Its runs, timed or not, include those on the perfect crystal, and the semilocal search for the defect's structures."]}}